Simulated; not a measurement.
{"formula": "LaYO3", "space_group": "Pnma", "property": "lattice thermal conductivity", "of": {"temperature_K": 300}, "method": {"name": "harmonic phonons by finite displacements in r²SCAN", "program": "Our DFT code for the forces and phonopy 4.13 for the interpolation, with our own scripts for the force constants and sums", "known_error": "In our tests of r²SCAN, 11 of 136 crystals with a measured structure had an imaginary mode, and in 7 crystals whose lowest mode was at 20i to 73i cm⁻¹, VASP's lay within 9 cm⁻¹ of it."}, "notes": ["Wavevectors q are in the reciprocal axes of the conventional cell.", "The remaining notes are on the crystal's structure and ground state.", "The gap in r²SCAN is typically 20 to 30% too narrow, by our tests."], "structure": {"cell": {"a": 6.089, "b": 8.526, "c": 5.884}, "sites": [["La", "4c", 0.049, 0.25, 0.4843], ["Y", "4a", 0, 0, 0], ["O", "4c", 0.4405, 0.25, 0.6296], ["O", "8d", 0.1937, 0.569, 0.692]], "relaxed_in": "r²SCAN", "starting_structure": "a calculated one from the Materials Project"}, "values": {"conductivity_W_per_m_K": null}, "ground_state": {"method": "r²SCAN", "program": "our DFT code", "energy_above_hull_meV_per_atom": 16, "magnetic_order": "none"}, "notes_on_the_results": {"notes": ["No conductivity was calculated, since the Boltzmann equation needs every phonon to be real.", "There are imaginary modes at 1 of the 8 wavevectors that were calculated. The lowest calculated mode is 15i cm⁻¹ at q = (1/2, 0, 1/2). It has 60% of its kinetic energy on La, 28% on O and 11% on Y, and moves the atoms mostly along b. O moves furthest. So the crystal would probably distort at 0 K, unless zero-point motion prevents it. Heat can make such a structure stable, which harmonic phonons can't show."]}, "run_times": {"this_property": ["Our DFT code, r²SCAN single point, 21 runs (20 atoms, 32 k-points): 14 to 24 s each on 4 vCPUs (AMD EPYC), summing to 7.4 min.", "Our DFT code, r²SCAN single point, 60 runs (40 atoms, 16 k-points): 11 to 20 s each on 16 vCPUs, summing to 15 min.", "Our DFT code, r²SCAN DFPT permittivity and Born charges with their ground state (20 atoms, 36 k-points, further k-points of its own for the field's response): 12 s on 16 vCPUs (AMD EPYC).", "phonopy, phonon spectrum and thermal properties from given force constants (20 atoms): 3 s on 4 vCPUs (AMD EPYC).", "phonopy, phonon density of states from given force constants (20 atoms): 2 s on 4 vCPUs (AMD EPYC).", "Together these used 4.6 vCPU-hours."]}}